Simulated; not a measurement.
{"series": "XPS lines: N at the O vacancy of amorphous HfO₂ in a stack of amorphous HfO₂ on amorphous InGa₃Zn₂O₈, by its depth at interface 1, amorphous InGa₃Zn₂O₈ under amorphous HfO₂", "what_changes": "its depth, and with it the local bonds and strain, which differ from site to site. The atom with the hole differs too, as each member says", "about": "These values are gathered from the members' own records, and the series may have further members that aren't given here. A pair of members is compared in the methods that have both. The methods disagree on it if two put it in opposite orders, each by more than any stated margin, and it's otherwise too close to tell if one is within that margin. Signs are counted likewise. A percentage is null where the mean size is within the margin. Agreement between methods doesn't show that they're right.", "quantities": [{"quantity": "the change that the defect makes in an atom's Hf 4f binding energy, in eV, with the defect in charge +5", "methods_and_checks": ["XPS binding energies by ΔSCF in VASP 6.6.1, with plane waves to 420 eV and PAW potentials, in the screened hybrid HSE06, the meta-GGA r²SCAN and the GGA PBEsol, each self-consistent. A binding energy is the total energy with one core electron taken from one atom, less the ground state's, with the atoms held. The valence electrons relax about the hole. The hole is spherical and has no spin, and the other core electrons are frozen, so there are no multiplets, spin–orbit splittings, satellites or widths. The structures were relaxed beforehand in our DFT code's HSE06. The runs have the one k-point (¼, ¼, ¼). The electron leaves the cell, and the hole's periodic images are removed by this study's own solution of Komsa and Pasquarello's model, with the layers' calculated optical permittivities. That leaves a lone hole at its nearest interface, with the thick layer on each side going on for ever, and with any layer of under 8.5 Å between them as it is. No layer has free carriers. The defect has the lowest form that a search found near its site, from starts that were built by rule or proposed by learned potentials. It's named as it was built, and its bonds show what it became. Only a few of the added and near atoms have a hole. Most near ones were picked for a bond to an added atom or for the largest change of their potential in our DFT code, so they aren't typical. Each charge has the spin that a search for lower electronic states found in our DFT code, and keeps it with the hole. Of the charges that stayed at the defect, those given are up to three that HSE06 has lowest as the Fermi level crosses the upper half of the gap of amorphous InGa₃Zn₂O₈, with the one at its top, and the neutral one of a bare O vacancy. None under −4 was tried, and those over +4 only for some impurities and added protons. The defect's own images are removed by that model too, with static permittivities, and its cell is lined up with the clean stack at the far atoms. Each binding energy is calculated as a difference from the same line in a gas. A shift uses no measured value. The valence edge of amorphous InGa₃Zn₂O₈ is its bulk's, at the layer's middle in the clean stack, in each functional's own bands, and a crystal's includes spin–orbit coupling. Its distance from this cell's last filled level is our DFT code's, with r²SCAN's for PBEsol. A measurement from the Fermi level is higher by that level's height over the edge. Against measurements, this study's HSE06 values (r²SCAN's at metals) were off on average by 0.32 eV (28.4%) in 55 shifts of atoms at interfaces or defects (with the right sign in 50 of the 51 of 0.3 eV or more), 0.33 eV (12.1%) in 16 shifts between layers (with the right sign in 16 of the 16 of 0.3 eV or more) and 0.42 eV (42% of a typical shift of 1 eV) in 38 lines counted from another element's or from a metal's Fermi level. Our marks are 25% with nine right signs in ten for each of the first two groups, and 0.5 eV for the third. By those, the first misses. Without GeO₂'s values, whose miss led us to change Ge's PAW file, the first group was 0.29 eV (26.6%) off, and the first misses. 49 more measured values have no calculated one. A measured peak's assignment to a bonding is itself often inferred, and some were measured on another shell, as Ga's and Ge's 3d. As a test of the frozen core, HSE06's shifts between gas molecules were set against all-electron ΔSCF in PySCF: Hf 4f was, on average over 3 shifts, 0.29 eV (21%) too large. Each value is one atom's, in one small model, and atoms of one bonding differ by a few tenths of an eV in a glass. The core is frozen but for the hole."], "members": [{"member": "a vacancy of O, with N (built at O113), 0.3 Å into the amorphous InGa₃Zn₂O₈ from interface 1: Hf144, 4.6 Å from the defect's centre, with bonds to six O", "note": "With the defect in charge +5, O91 lies 1.5 Å from its own site in the clean stack; N261 lies 2.6 Å from the site of O113, on which it was put; 47 bonds beyond the defect's own atoms have formed or broken, so the changes include a rearrangement of the stack. "}, {"member": "a vacancy of O, with N (built at O210), 0.3 Å into the amorphous HfO₂ from interface 1: Hf173, 3.4 Å from the defect's centre, with bonds to eight O", "note": "With the defect in charge +5, the vacancy has moved or spread from the site that is named; N261 lies 2.4 Å from the site of O210, on which it was put; 29 bonds beyond the defect's own atoms have formed or broken, so the changes include a rearrangement of the stack. ", "HSE06": 0.8}]}, {"quantity": "the change that the defect makes in an atom's Hf 4f binding energy, in eV, with the defect in charge +4", "methods_and_checks": ["XPS binding energies by ΔSCF in VASP 6.6.1, with plane waves to 420 eV and PAW potentials, in the screened hybrid HSE06, the meta-GGA r²SCAN and the GGA PBEsol, each self-consistent. A binding energy is the total energy with one core electron taken from one atom, less the ground state's, with the atoms held. The valence electrons relax about the hole. The hole is spherical and has no spin, and the other core electrons are frozen, so there are no multiplets, spin–orbit splittings, satellites or widths. The structures were relaxed beforehand in our DFT code's HSE06. The runs have the one k-point (¼, ¼, ¼). The electron leaves the cell, and the hole's periodic images are removed by this study's own solution of Komsa and Pasquarello's model, with the layers' calculated optical permittivities. That leaves a lone hole at its nearest interface, with the thick layer on each side going on for ever, and with any layer of under 8.5 Å between them as it is. No layer has free carriers. The defect has the lowest form that a search found near its site, from starts that were built by rule or proposed by learned potentials. It's named as it was built, and its bonds show what it became. Only a few of the added and near atoms have a hole. Most near ones were picked for a bond to an added atom or for the largest change of their potential in our DFT code, so they aren't typical. Each charge has the spin that a search for lower electronic states found in our DFT code, and keeps it with the hole. Of the charges that stayed at the defect, those given are up to three that HSE06 has lowest as the Fermi level crosses the upper half of the gap of amorphous InGa₃Zn₂O₈, with the one at its top, and the neutral one of a bare O vacancy. None under −4 was tried, and those over +4 only for some impurities and added protons. The defect's own images are removed by that model too, with static permittivities, and its cell is lined up with the clean stack at the far atoms. Each binding energy is calculated as a difference from the same line in a gas. A shift uses no measured value. The valence edge of amorphous InGa₃Zn₂O₈ is its bulk's, at the layer's middle in the clean stack, in each functional's own bands, and a crystal's includes spin–orbit coupling. Its distance from this cell's last filled level is our DFT code's, with r²SCAN's for PBEsol. A measurement from the Fermi level is higher by that level's height over the edge. Against measurements, this study's HSE06 values (r²SCAN's at metals) were off on average by 0.32 eV (28.4%) in 55 shifts of atoms at interfaces or defects (with the right sign in 50 of the 51 of 0.3 eV or more), 0.33 eV (12.1%) in 16 shifts between layers (with the right sign in 16 of the 16 of 0.3 eV or more) and 0.42 eV (42% of a typical shift of 1 eV) in 38 lines counted from another element's or from a metal's Fermi level. Our marks are 25% with nine right signs in ten for each of the first two groups, and 0.5 eV for the third. By those, the first misses. Without GeO₂'s values, whose miss led us to change Ge's PAW file, the first group was 0.29 eV (26.6%) off, and the first misses. 49 more measured values have no calculated one. A measured peak's assignment to a bonding is itself often inferred, and some were measured on another shell, as Ga's and Ge's 3d. As a test of the frozen core, HSE06's shifts between gas molecules were set against all-electron ΔSCF in PySCF: Hf 4f was, on average over 3 shifts, 0.29 eV (21%) too large. Each value is one atom's, in one small model, and atoms of one bonding differ by a few tenths of an eV in a glass. The core is frozen but for the hole."], "members": [{"member": "a vacancy of O, with N (built at O113), at interface 1: Hf144, 5.2 Å from the defect's centre, with bonds to six O", "note": "With the defect in charge +4, Hf144 lies 1.3 Å from its own site in the clean stack; O91 lies 1.8 Å from its own site in the clean stack; N261 lies 2.8 Å from the site of O113, on which it was put; 49 bonds beyond the defect's own atoms have formed or broken, so the changes include a rearrangement of the stack."}, {"member": "a vacancy of O, with N (built at O210), 0.3 Å into the amorphous HfO₂ from interface 1: Hf173, 3.2 Å from the defect's centre, with bonds to eight O", "note": "With the defect in charge +4, the vacancy has moved or spread from the site that is named; N261 lies 2.3 Å from the site of O210, on which it was put; 29 bonds beyond the defect's own atoms have formed or broken, so the changes include a rearrangement of the stack.", "r²SCAN": 0.5}]}, {"quantity": "the change that the defect makes in an atom's O 1s binding energy, in eV, with the defect in charge +4", "methods_and_checks": ["XPS binding energies by ΔSCF in VASP 6.6.1, with plane waves to 420 eV and PAW potentials, in the screened hybrid HSE06, the meta-GGA r²SCAN and the GGA PBEsol, each self-consistent. A binding energy is the total energy with one core electron taken from one atom, less the ground state's, with the atoms held. The valence electrons relax about the hole. The hole is spherical and has no spin, and the other core electrons are frozen, so there are no multiplets, spin–orbit splittings, satellites or widths. The structures were relaxed beforehand in our DFT code's HSE06. The runs have the one k-point (¼, ¼, ¼). The electron leaves the cell, and the hole's periodic images are removed by this study's own solution of Komsa and Pasquarello's model, with the layers' calculated optical permittivities. That leaves a lone hole at its nearest interface, with the thick layer on each side going on for ever, and with any layer of under 8.5 Å between them as it is. No layer has free carriers. The defect has the lowest form that a search found near its site, from starts that were built by rule or proposed by learned potentials. It's named as it was built, and its bonds show what it became. Only a few of the added and near atoms have a hole. Most near ones were picked for a bond to an added atom or for the largest change of their potential in our DFT code, so they aren't typical. Each charge has the spin that a search for lower electronic states found in our DFT code, and keeps it with the hole. Of the charges that stayed at the defect, those given are up to three that HSE06 has lowest as the Fermi level crosses the upper half of the gap of amorphous InGa₃Zn₂O₈, with the one at its top, and the neutral one of a bare O vacancy. None under −4 was tried, and those over +4 only for some impurities and added protons. The defect's own images are removed by that model too, with static permittivities, and its cell is lined up with the clean stack at the far atoms. Each binding energy is calculated as a difference from the same line in a gas, and put on an absolute scale by the measured O 1s at 539.9 eV in H₂O (as given in Huang, J. Chem. Theory Comput., 20, 7990, 2024). A shift uses no measured value. The valence edge of amorphous InGa₃Zn₂O₈ is its bulk's, at the layer's middle in the clean stack, in each functional's own bands, and a crystal's includes spin–orbit coupling. Its distance from this cell's last filled level is our DFT code's, with r²SCAN's for PBEsol. A measurement from the Fermi level is higher by that level's height over the edge. Against measurements, this study's HSE06 values (r²SCAN's at metals) were off on average by 0.32 eV (28.4%) in 55 shifts of atoms at interfaces or defects (with the right sign in 50 of the 51 of 0.3 eV or more), 0.33 eV (12.1%) in 16 shifts between layers (with the right sign in 16 of the 16 of 0.3 eV or more) and 0.42 eV (42% of a typical shift of 1 eV) in 38 lines counted from another element's or from a metal's Fermi level. Our marks are 25% with nine right signs in ten for each of the first two groups, and 0.5 eV for the third. By those, the first misses. Without GeO₂'s values, whose miss led us to change Ge's PAW file, the first group was 0.29 eV (26.6%) off, and the first misses. 49 more measured values have no calculated one. A measured peak's assignment to a bonding is itself often inferred, and some were measured on another shell, as Ga's and Ge's 3d. Of the shifts in the first two groups, O's 12 were 0.50 eV (32.1%) off. As a test of the frozen core, HSE06's shifts between gas molecules were set against all-electron ΔSCF in PySCF: O 1s was, on average over 15 shifts, 0.02 eV (1%) off. Each value is one atom's, in one small model, and atoms of one bonding differ by a few tenths of an eV in a glass. The core is frozen but for the hole."], "members": [{"member": "a vacancy of O, with N (built at O113), at interface 1: O91, bonded to the added N, with bonds to one In and one N", "note": "With the defect in charge +4, Hf144 lies 1.3 Å from its own site in the clean stack; O91 lies 1.8 Å from its own site in the clean stack; N261 lies 2.8 Å from the site of O113, on which it was put; 49 bonds beyond the defect's own atoms have formed or broken, so the changes include a rearrangement of the stack."}, {"member": "a vacancy of O, with N (built at O210), 0.3 Å into the amorphous HfO₂ from interface 1: O76, bonded to the added N, with bonds to one N and one Zn", "note": "With the defect in charge +4, the vacancy has moved or spread from the site that is named; N261 lies 2.3 Å from the site of O210, on which it was put; 29 bonds beyond the defect's own atoms have formed or broken, so the changes include a rearrangement of the stack."}]}]}